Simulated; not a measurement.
{"formula": "BaGaAlO4", "space_group": "C2", "property": "phonon spectrum", "method": {"name": "harmonic phonons by finite displacements in r²SCAN", "program": "The DFT code for the forces and phonopy 4.13 for the interpolation, with our own scripts for the force constants and sums", "known_error": "In our tests of r²SCAN on insulators without moments, the highest optical frequency at Γ, without any longitudinal shift, was typically 1.3% from the measured one (91 crystals) and the entropy at 298 K 1.2% (62), with nine in ten within about 6 and 4%, but one soft polar mode was 30% too low."}, "notes": ["The force constants are from frozen waves at 6 distinct wavevectors, on a superlattice that is at least 10 Å across. One further wave was calculated apart, and the interpolation doesn't use it.", "The LO–TO splitting is from Born charges and ε∞ found by perturbation theory with r²SCAN.", "The optical frequencies at Γ are without the shift of the longitudinal modes.", "The sums over the modes are given whether or not the crystal survives to each temperature, and leave out anharmonicity and thermal expansion.", "An instability between the calculated wavevectors could be missed, as could a weak one to a uniform strain.", "The Debye temperature is that of a Debye spectrum with the same mean frequency, and can lie far from the usual one, which rests on the sound waves.", "A negative frequency is an imaginary one.", "Wavevectors q are in the reciprocal axes of the conventional cell.", "The remaining notes are on the crystal's structure and ground state.", "The gap in r²SCAN is typically 20 to 30% too narrow, by our tests."], "caution": "Some of these results are doubtful; see the notes after them.", "structure": {"cell": {"a": 9.174, "b": 5.258, "c": 8.92, "beta": 91.87}, "sites": [["Ba", "4c", 0.008, 0, 0.2401], ["Ga", "4c", 0.1655, 0.4706, 0.5552], ["Al", "4c", 0.1669, 0.5218, 0.9451], ["O", "2a", 0, 0.6474, 0], ["O", "2b", 0, 0.2889, 0.5], ["O", "4c", 0.1657, 0.5812, 0.7508], ["O", "4c", 0.1794, 0.7488, 0.4356], ["O", "4c", 0.1829, 0.1938, 0.9804]], "relaxed_in": "r²SCAN", "starting_structure": "a calculated one from the Materials Project"}, "values": {"has_imaginary_modes": null, "highest_frequency_cm-1": 902, "optical_frequencies_at_gamma_cm-1": [65, 70, 82, 82, 88, 119, 130, 132, 141, 143, 185, 214, 216, 224, 245, 259, 277, 290, 330, 332, 348, 388, 412, 421, 450, 479, 496, 507, 533, 628, 631, 669, 727, 736, 817, 821, 830, 858, 865], "highest_longitudinal_frequency_at_gamma_cm-1": 893, "frequencies_at_zone_boundary_cm-1": {"q = (1/2, 1/2, 0)": [15, 56, 60, 80, 89, 93, 98, 110, 118, 137, 143, 162, 165, 171, 197, 221, 244, 247, 262, 270, 291, 307, 347, 349, 365, 382, 427, 454, 464, 499, 532, 540, 621, 672, 676, 738, 742, 826, 830, 839, 870, 885], "q = (1/2, 1/2, 1/2)": [24, 50, 55, 74, 90, 98, 100, 106, 121, 126, 144, 158, 161, 195, 207, 220, 227, 253, 265, 273, 281, 296, 349, 355, 367, 385, 430, 447, 468, 499, 527, 545, 620, 669, 678, 737, 742, 825, 832, 839, 870, 885], "q = (1, 0, 1/2)": [40, 57, 64, 65, 77, 83, 92, 96, 121, 129, 138, 176, 178, 199, 212, 232, 234, 240, 268, 269, 277, 308, 328, 339, 375, 378, 431, 464, 492, 499, 541, 547, 601, 664, 697, 722, 741, 814, 829, 836, 863, 902], "q = (1, 0, 0)": [40, 63, 65, 68, 79, 80, 101, 106, 114, 140, 159, 165, 184, 188, 196, 226, 236, 259, 260, 263, 290, 303, 321, 339, 374, 375, 431, 476, 484, 503, 539, 542, 604, 667, 699, 722, 740, 814, 829, 837, 862, 901], "q = (0, 0, 1/2)": [42, 50, 54, 60, 72, 86, 99, 103, 109, 116, 135, 144, 151, 163, 170, 234, 253, 258, 261, 270, 321, 332, 337, 349, 390, 412, 424, 453, 494, 505, 514, 531, 628, 633, 669, 727, 772, 817, 821, 858, 870, 880]}, "dispersion_cm-1": {"(ζ, 0, 0)": {"ζ = 0": [0, 0, 0, 65, 78, 82, 82, 98, 119, 132, 141, 142, 156, 185, 214, 220, 224, 245, 269, 277, 295, 332, 333, 360, 388, 412, 427, 450, 496, 502, 507, 548, 628, 640, 697, 727, 738, 817, 830, 832, 865, 893], "ζ = 1/2*": [46, 49, 60, 68, 74, 92, 99, 105, 110, 132, 146, 157, 158, 186, 196, 223, 239, 245, 253, 277, 300, 319, 326, 350, 380, 394, 428, 460, 491, 507, 520, 544, 621, 654, 699, 724, 739, 815, 828, 844, 851, 901], "ζ = 1": [40, 63, 65, 68, 79, 80, 101, 106, 114, 140, 159, 165, 184, 188, 196, 226, 236, 259, 260, 263, 290, 303, 321, 339, 374, 375, 431, 476, 484, 503, 539, 542, 604, 667, 699, 722, 740, 814, 829, 837, 862, 901]}, "(0, ζ, 0)": {"ζ = 0": [0, 0, 0, 68, 70, 82, 86, 88, 121, 130, 132, 143, 161, 192, 215, 216, 224, 247, 259, 281, 290, 330, 343, 348, 393, 421, 426, 453, 479, 497, 531, 533, 631, 645, 669, 736, 750, 821, 830, 858, 863, 874], "ζ = 1/2*": [-24, 56, 58, 75, 85, 86, 104, 117, 131, 136, 137, 162, 165, 169, 201, 213, 228, 251, 257, 287, 287, 307, 351, 353, 363, 382, 438, 446, 473, 488, 533, 542, 604, 672, 690, 737, 744, 823, 832, 841, 872, 879], "ζ = 1": [40, 63, 65, 68, 79, 80, 101, 106, 114, 140, 159, 165, 184, 188, 196, 226, 236, 259, 260, 263, 290, 303, 321, 339, 374, 375, 431, 476, 484, 503, 539, 542, 604, 667, 699, 722, 740, 814, 829, 837, 862, 901]}, "(0, 0, ζ)": {"ζ = 0": [0, 0, 0, 65, 78, 82, 86, 96, 119, 132, 136, 141, 156, 185, 214, 219, 225, 245, 261, 277, 312, 332, 339, 359, 388, 412, 425, 450, 496, 507, 507, 535, 628, 633, 669, 727, 772, 817, 821, 858, 865, 883], "ζ = 1/4*": [28, 30, 48, 64, 70, 82, 86, 102, 115, 128, 137, 142, 157, 166, 190, 231, 240, 251, 265, 272, 315, 332, 340, 354, 389, 412, 425, 452, 495, 505, 511, 534, 628, 633, 669, 727, 772, 817, 821, 858, 867, 882], "ζ = 1/2": [42, 50, 54, 60, 72, 86, 99, 103, 109, 116, 135, 144, 151, 163, 170, 234, 253, 258, 261, 270, 321, 332, 337, 349, 390, 412, 424, 453, 494, 505, 514, 531, 628, 633, 669, 727, 772, 817, 821, 858, 870, 880]}}, "density_of_states": {"bin_width_cm-1": 50, "percent_of_modes": [3, 13, 11, 7, 8, 7, 6, 7, 3, 6, 6, 1, 2, 4, 4, 0, 7, 5, 0]}, "mean_frequency_cm-1": 371, "mean_frequency_by_element_cm-1": {"Ba": 91, "Ga": 258, "Al": 488, "O": 441}, "debye_temperature_of_the_mean_frequency_K": 712, "widest_gap_cm-1": 42, "branch_groups": [{"branches": 35, "range_cm-1": [0, 699], "kinetic_energy_percent": {"O": 52, "Ba": 17, "Ga": 17, "Al": 14}}, {"branches": 2, "range_cm-1": [722, 772], "kinetic_energy_percent": {"O": 88}}, {"branches": 5, "range_cm-1": [814, 902], "kinetic_energy_percent": {"O": 80, "Al": 19}}], "zero_point_energy_meV_per_atom": 69.1, "vibrational_free_energy_meV_per_atom": {"50 K": 69, "100 K": 66, "200 K": 54, "298 K": 35, "600 K": -60, "1000 K": -240}, "vibrational_entropy_J_per_K_mol_atoms": {"50 K": 2.7, "100 K": 7.3, "200 K": 15.6, "298 K": 22.3, "600 K": 36.9, "1000 K": 48.9}, "isochoric_heat_capacity_J_per_K_mol_atoms": {"50 K": 4.5, "100 K": 9.1, "200 K": 15.0, "298 K": 18.6, "600 K": 22.8, "1000 K": 24.1}, "isochoric_specific_heat_at_298_K_J_per_g_K": 0.436, "mean_on_site_force_constant_N_per_m": {"Ba": 88, "Ga": 395, "Al": 464, "O": 247}, "rms_displacement_along_one_axis_at_298_K_Å": null, "rms_displacement_along_one_axis_at_0_K_Å": null, "rms_displacement_by_axis_at_298_K_Å": null}, "ground_state": {"method": "r²SCAN", "program": "dft", "energy_above_hull_meV_per_atom": 14, "magnetic_order": "none"}, "notes_on_the_results": {"notes": ["No mode is imaginary at the wavevectors that were calculated. Between them the interpolation dips to 28i cm⁻¹ in a few modes, which is probably its own error. Calculated directly at q = (1, 1/3, 0), where it gave 24i, the lowest mode is 4 cm⁻¹. At its other dips, calculated directly, the lowest mode is 30 cm⁻¹ at q = (0, 2/5, 0).", "The zone's boundary is listed only where a wave doubles the cell. The softest mode there has 45% of its kinetic energy on Ba, 41% on O and 10% on Ga. O moves furthest.", "The displacements are unsettled and may be far off, and the sums at 50 to 200 K are less sure than the rest, since they rest on the longest waves, which the interpolation makes too soft.", "A mode at Γ or on the zone's boundary is too soft, beside the calculation's noise, to be sure of its frequency or that it's real.", "The dispersion's lines are in the reciprocal axes of the conventional cell, and run from Γ up to the wave that doubles the primitive cell. A point with * is interpolated, which is least sure for the lowest branches, and can make a real mode imaginary. At ζ = 0 the longitudinal modes have their shift for that direction. Here the interpolation may well make the lowest modes too soft.", "The remaining notes are on the crystal's structure and ground state.", "The crystal's relaxation moved far from the starting structure."]}, "run_times": {"this_property": ["r²SCAN single point, 47 runs (14 atoms): from 11 s to 28 s (both of those: 64 k-points) on 4 vCPUs (Intel Xeon), summing to 13 min.", "r²SCAN single point, 214 runs: from 7 s (28 atoms, 32 k-points) to 36 s (70 atoms, 10 k-points) on 16 vCPUs, summing to 61 min.", "r²SCAN DFPT permittivity and Born charges with their ground state (14 atoms, 50 k-points, further k-points of its own for the field's response): 49 s on 4 vCPUs (Intel Xeon Platinum 8488C).", "phonopy, phonon spectrum and thermal properties from given force constants (14 atoms): 7 s on 4 vCPUs (AMD EPYC).", "phonopy, phonon density of states from given force constants (14 atoms): 4 s on 4 vCPUs (AMD EPYC).", "phonopy, phonon dispersion from given force constants (14 atoms): 2 s on 4 vCPUs (AMD EPYC).", "Together these used 17 vCPU-hours."]}}